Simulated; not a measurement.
{"formula": "Ce5Si3", "space_group": "I4/mcm", "property": "electric field gradients and quadrupole couplings", "method": {"name": "r²SCAN", "program": "dft", "known_error": "In our tests on 74 crystals, none a known magnet or with a U, 83 quadrupole couplings lay typically 10% from the measured ones, but small ones can be far off, and in four salts with nearly degenerate d orbitals Fe's Mössbauer splittings were mostly 1.6 to 3 times too large."}, "notes": ["The gradients are for atoms at rest. Vzz is the tensor's principal value of largest size. A site's number counts its element's sites in the structure's order.", "Spin–orbit coupling is left out, which can move the gradients at and beside Ce. In our tests it moved some heavy elements' by next to nothing, and Bi's in Bi₂Se₃ by over half.", "The gradients are those of the magnetic state, whose order, uneven filling of the orbitals or slight distortion can give a site a gradient or an asymmetry that the structure's symmetry forbids. Where it makes a site's atoms differ, the largest is given.", "The remaining notes are on the crystal's structure and ground state.", "r²SCAN leaves the 4f electron of trivalent Ce at the Fermi level, which can make an insulator a metal. A partly filled 4f shell has several states in r²SCAN, and a calculation can end in one that is up to 0.1 eV per atom above the lowest.", "r²SCAN can give a metal moments that are too large, or that the real one lacks, and can choose the wrong order."], "caution": "The crystal's structure or ground state is in some doubt; see the notes after the results.", "structure": {"cell": {"a": 7.852, "c": 12.971}, "sites": [["Ce", "4c", 0, 0, 0], ["Ce", "16l", 0.1822, 0.6822, 0.1528], ["Si", "4a", 0, 0, 0.25], ["Si", "8h", 0.3882, 0.8882, 0]], "relaxed_in": "r²SCAN", "starting_structure": "a calculated one from the Materials Project"}, "values": {"sites": {"Ce1": {"Vzz_1e21_V_per_m2": null}, "Ce2": {"Vzz_1e21_V_per_m2": null}, "Si1": {"Vzz_1e21_V_per_m2": -0.91, "asymmetry": 0.0, "Vzz_axis": "along c (towards a neighbouring Ce)"}, "Si2": {"Vzz_1e21_V_per_m2": 2.21, "asymmetry": 0.3, "Vzz_axis": "at right angles to c (towards a neighbouring Si)"}}}, "ground_state": {"method": "r²SCAN", "program": "dft", "energy_above_hull_meV_per_atom": 0, "magnetic_order": "ferromagnetic"}, "notes_on_the_results": {"notes": ["In 10²¹ V/m², Vzz comes out as +1.67 (asymmetry 0.00) at Ce1 and +11.8 (asymmetry 0.39) at Ce2. That isn't given as a value, since the f shell may be partly filled, and this calculation can't be relied on for which of its orbitals are filled.", "By Löwdin's projections, Si1's p orbital along the axis of Vzz holds 1.04 electrons, and the two across it 0.97 each on average; Si2's p orbital along the axis of Vzz holds 0.88 electrons, and the two across it 1.03 each on average. These counts move charge from anions to cations, so they compare only between sites with like neighbours, and to about 0.03 electron. In our tests an imbalance of under 0.2 electron followed the gradient poorly.", "The remaining notes are on the crystal's structure and ground state.", "Learned potentials relaxed some other structures of this formula and put them higher, and DFT didn't calculate them, so one may still be lower."]}, "run_times": {"this_property": ["r²SCAN single point with electric field gradients, 2 runs (16 atoms, spin-polarised): 1.9 min (245 k-points) and 2.8 min (8×8×8 k-mesh) on 16 vCPUs (AMD EPYC).", "r²SCAN single point (16 atoms, 245 k-points, spin-polarised): 2.0 min on 16 vCPUs (AMD EPYC).", "Together these used 1.8 vCPU-hours."]}}